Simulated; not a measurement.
{"formula": "KGdFeO3", "space_group": "Cmcm", "property": "effective masses", "method": {"name": "r²SCAN+U without spin–orbit coupling or phonons, as the bare bands' conductivity masses, averaged over each edge's carriers at 300 K", "program": "The DFT code and BoltzTraP2 26.3.1"}, "notes": ["A carrier's mass is the harmonic mean over directions.", "The distance to the next band is the least at one k-point, among the states within 0.1 eV of the edge.", "A density-of-states mass is that of one band with both spins which would hold as many carriers.", "Spin–orbit coupling on its heavy atoms can change the masses markedly.", "The moments are held in their order, which a real crystal may have lost at 300 K. Another order, even of nearly the same energy, can halve or double a heavy mass.", "These masses can depend strongly on the U, and with the same U two codes differed by a quarter in one of our tests. Real carriers in such a crystal may hop as small polarons, which are left out.", "The remaining notes are on the crystal's structure and ground state.", "In our tests on oxides, the gap in r²SCAN with a U missed measured ones by 0.5 eV on average, and was about as often too wide as too narrow.", "r²SCAN+U can choose the wrong magnetic order, or give one to a crystal that really has none."], "caution": "Some of these results are doubtful; see the notes after them.", "values": {"electron_mass_mₑ": 0.63, "electron_masses_by_direction_mₑ": {"along a": 0.45, "along b": 0.59, "along c": 1.2}, "electron_density_of_states_mass_mₑ": 0.42, "effective_density_of_conduction_states_at_300_K_per_cm3": 6.8e+18, "conduction_bottom_at": "Γ", "distance_to_the_next_conduction_band_of_its_spin_eV": 0.37, "distance_to_the_conduction_bottom_of_the_other_spin_eV": 0.55, "hole_mass_mₑ": 6.1, "hole_masses_by_direction_mₑ": {"along c": 3.1, "along a": 12, "along b": 13}, "hole_density_of_states_mass_mₑ": 4.4, "effective_density_of_valence_states_at_300_K_per_cm3": 2.3e+20, "valence_top_at": "Γ", "distance_to_the_next_valence_band_of_its_spin_eV": 0.09, "distance_to_the_valence_top_of_the_other_spin_eV": 0.33}, "structure": {"cell": {"a": 3.612, "b": 12.443, "c": 9.215}, "sites": [["K", "4c", 0, 0.3032, 0.25], ["Gd", "4a", 0, 0, 0], ["Fe", "4c", 0, 0.5798, 0.25], ["O", "4c", 0, 0.9798, 0.25], ["O", "8f", 0, 0.3881, 0.5496]], "relaxed_in": "r²SCAN+U (U = 2.5 eV on Fe)", "starting_structure": "a calculated one from the Open Quantum Materials Database"}, "ground_state": {"method": "r²SCAN+U", "program": "dft", "energy_above_hull_meV_per_atom": 166, "magnetic_order": "ferrimagnetic", "kind_of_order_is_decided_in_this_method": false}, "notes_on_the_results": {"notes": ["The remaining notes are on the crystal's structure and ground state.", "The lowest calculated mixture of competing phases rests on the fitted energy of Fe, with which that metal's compounds are usually off by 0.1 eV for each of its atoms, and seldom by over 0.3. Alloys and other metal-rich compounds of Fe are left out in r²SCAN+U, and one of them might lower the mixture.", "The magnetic order is undecided, since the lowest states are too close to rank with confidence.", "The gap depends on the order: in r²SCAN+U and on the same k-points, another state, with opposed spins and no net moment, has a gap that is 0.22 eV wider."], "on_the_method": {"known_error": "We have no test on magnets or on bands as narrow as its holes', whose masses depend strongly on the functional and the U, and whose real carriers often hop as small polarons."}}, "run_times": {"this_property": ["r²SCAN+U single point with band energies, 5 runs (12 atoms, 192 k-points, spin-polarised): from 14 s (bands at 66 k-points) to 55 s (bands at 320 k-points) on 16 vCPUs, summing to 2.5 min.", "BoltzTraP2, band interpolation and Boltzmann transport (12 atoms, 6 bands, 432 irreducible k-points): 7 s on 4 vCPUs (AMD EPYC).", "Together these used 40 vCPU-minutes."]}}